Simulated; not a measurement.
{"formula": "PdAuGa2", "space_group": "C2/m", "property": "relaxed structure and formation energy", "method": {"name": "r²SCAN", "program": "dft", "known_error": "On alloys and other crystals with few anions or none in our tests, it missed measured formation enthalpies by 0.05 eV per atom and volumes by 1.5% on average. Its competing phases and elements may have used any of our builds. Put on one zero, their energies agreed within 0.13 meV per atom in nine of ten, but about one magnetic run in fifty ended in another state."}, "notes": ["A learned potential took the relaxation's first steps, and DFT finished it. No distortion of lower symmetry was looked for, except any that an order of spins or orbitals brings, so the crystal may be unstable against one.", "The values with spin–orbit coupling rest on a further run, with no atom moved. All the others leave it out.", "The hull is built from a list of measured and predicted phases of these elements, in the same method. Most of those were relaxed by a learned potential and then loosely by DFT, which in a few left the potential's cell as it was.", "In our tests the cohesive energies of 22 transition metals missed by 0.4 eV per atom on average, and a compound carries its elements' errors in proportion.", "The states at the Fermi level are averaged over about 0.1 eV.", "The formation energy is relative to fcc Pd (ferromagnetic in r²SCAN, unlike the real metal; the moments lower that metal by about 10 meV per Pd atom), fcc Au and α-Ga.", "Our list of phases has no other structure of this formula, so none was compared."], "values": {"formation_energy_eV_per_atom": -0.368, "energy_above_hull_meV_per_atom": 69, "cohesive_energy_eV_per_atom": 3.67, "band_gap_eV": 0.0, "states_at_fermi_level_per_eV_per_atom": 0.37, "unenhanced_sommerfeld_coefficient_mJ_per_K2_per_mol_of_atoms": 0.87, "density_g_per_cm3": 10.48, "volume_Å3_per_atom": 17.53, "magnetic_order": "none", "formation_energy_with_spin_orbit_eV_per_atom": -0.378, "band_gap_with_spin_orbit_eV": 0.0, "states_at_fermi_level_with_spin_orbit_per_eV_per_atom": 0.37, "dimensions_of_bonding": 3, "is_polar": false, "nearest_neighbours_Å": {"Pd–Ga": 2.57, "Au–Ga": 2.65}, "neighbours": {"Pd": "6 Ga (4 at 2.57 and 2 at 2.60 Å) and 2 Au at 2.72 Å", "Au": "6 Ga (4 at 2.65 and 2 at 2.72 Å) and 2 Pd at 2.72 Å", "Ga": "3 Pd (2 at 2.57 and 1 at 2.60 Å), 3 Au (2 at 2.65 and 1 at 2.72 Å) and 1 Ga at 3.06 Å"}, "shortest_distances_of_other_pairs_Å": {"Pd–Pd": 3.74, "Au–Au": 3.74}, "lowest_mixture_of_other_formulas": [{"formula": "AuGa", "space_group": "Pnma", "share_of_atoms": 0.5, "formation_energy_eV_per_atom": -0.219, "structure_is_from": "the Materials Project"}, {"formula": "PdGa", "space_group": "P2_13", "share_of_atoms": 0.5, "formation_energy_eV_per_atom": -0.656, "structure_is_from": "the Materials Project"}], "energy_above_that_mixture_meV_per_atom": 69}, "structure": {"cell": {"a": 6.222, "b": 4.139, "c": 5.447, "beta": 90.6}, "sites": [["Pd", "2a", 0, 0, 0], ["Au", "2c", 0, 0, 0.5], ["Ga", "4i", 0.3669, 0, 0.2344]], "relaxed_in": "r²SCAN", "before_relaxation": {"source": "a calculated one from the Alexandria database", "space_group": "C2/m", "cell": {"a": 6.614, "b": 4.06, "c": 5.473, "beta": 90.03}, "sites": [["Pd", "2a", 0, 0, 0], ["Au", "2c", 0, 0, 0.5], ["Ga", "4i", 0.3462, 0, 0.2318]]}}, "notes_on_the_results": {"notes": ["No lower state came from starting with parallel or opposed spins."]}, "run_times": {"relaxation_and_ground_state": ["The learned potential PET-MAD, first guess at the structure, which DFT may not use (4 atoms): 17 s on 4 vCPUs (AMD EPYC).", "r²SCAN single point, 10 runs: from 7 s (4 atoms, 144 k-points, spin-polarised) to 20 s (8 atoms, 240 k-points, spin-polarised, light settings) on 4 vCPUs (AMD EPYC), summing to 2.1 min.", "r²SCAN single point, 2 runs (8 atoms, spin-polarised, light settings): 8 s (240 k-points) and 9 s (250 k-points) on 16 vCPUs (AMD EPYC).", "r²SCAN relaxation, 2 runs (4 atoms): 14 s (576 k-points, 8 steps) and 24 s (3,072 k-points, 6 steps) on 16 vCPUs (AMD EPYC).", "r²SCAN single point with band energies (4 atoms, 726 k-points, bands at 787 k-points): 7 s on 16 vCPUs (AMD EPYC).", "r²SCAN single point with density of states (4 atoms, 2,025 k-points): 11 s on 16 vCPUs (AMD EPYC).", "r²SCAN+SOC single point with density of states (4 atoms, 2,025 k-points): 32 s on 16 vCPUs (AMD EPYC).", "Together these used 37 vCPU-minutes."]}}